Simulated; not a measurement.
{"material": "amorphous SiO₂/largely crystalline HfO₂ with an oxide layer of Ho", "family": "dipole layers between amorphous silica and largely crystalline hafnia", "design": {"dopant": "Ho", "codopant": null, "share": 50}, "added_cations_1e14_per_cm2": {"Ho": 7.26}, "method": "Learned potentials made this structure. NEP89 quenched the two films, and PET-MAD relaxed them, and then, with every mass set to 25 u, melted the middle of the stack at 5000 K, held it at 3200 K for 4.5 ps, cooled it to 1400 K in 9 ps and then to 100 K, and relaxed it. r²SCAN in our DFT code at 500 eV (PAW, Γ point, dipole correction) then relaxed it for up to 12 steps, towards 0.12 eV/Å. Atoms tagged 0 stayed where the potentials put them, and those tagged 2 moved as one body. The undoped stacks' and crystalline oxides' values were calculated beforehand in our DFT code, with the same PAW files. A threshold shift is the vacuum step of a blank, which is the same stack with a layer of HfO₂, less this stack's. The learned potential is poor for open 4f shells, so it melted Y in place of Ho, and only the DFT relaxation tells the two apart. There Ho is trivalent, with its 4f electrons held in the core, so their levels are left out of the gap.", "check_against_measurements": "This method missed its check: for six elements, differences between mean shifts were 0.32 V off, where 0.25 was allowed and predicting no change gives 0.44. That supports a large change's direction, and not its size. The other quantities are unchecked. No measured shift was compared for Ho.", "limits": "There is no silicon channel, gate metal or fixed charge, and the layer was put at the interface by hand. The potentials have no explicit long-range electrostatics. PET-MAD's energies favour large dipoles more than r²SCAN's do, so it probably exaggerates differences between layers. The slab's free faces can set its gap. The melt's height is fixed by an assumed volume for each oxide, which the added thickness mostly repeats.", "note": "This is one small glass. Its step scatters from glass to glass by 0.6 to 1.2 V, depending on the layer, so only the mean of many is a prediction. A state's shares are as our DFT code divides it among the atoms, and another division would give other shares.", "caution": "Some of these results are doubtful; see the notes after them.", "zero_of_the_shifts": "The blank only adds HfO₂ to HfO₂, which should shift nothing, yet its vacuum step lies 0.26 ± 0.05 V from that of the stack with no layer, for an unknown cause. So the zero of these shifts is unsure by about that much, and those from the blank were mostly more negative than the measured ones.", "threshold_shift_of_all_cells_V": {"mean": -0.288, "standard_error": 0.065, "cells": 128, "mean_from_the_stack_with_no_layer": -0.023}, "r2SCAN": {"vacuum_step_hafnia_less_silica_eV": -0.905, "slab_gap_eV": 4.394, "highest_filled_state_shares": {"Si": 0.0, "O": 0.95, "Hf": 0.04, "Ho": 0.0}, "lowest_empty_state_shares": {"Si": 0.06, "O": 0.62, "Hf": 0.03, "Ho": 0.28}, "threshold_shift_V": -0.603, "largest_force_left_eV_per_angstrom": 0.191, "dopants": {"Ho": {"effective_coordination_number": 4.95, "oxygen_bond_angstrom": 2.225, "share_of_its_oxygens_on_Si": 0.55, "share_of_its_oxygens_on_Hf": 0.52}}, "Si_O_Si_bridges": 40, "oxygens_on_one_Si": 16, "O_O_bonds": 0}, "structure_from_the_learned_potentials": {"cell_angstrom": [10.5, 10.5, 29.0], "elements": "Si O O O O O O Si O Si O O Si O Si Si O O O O O O O Si O Si Si Si O Si O O Si O Si O O O Si Si O O O O O O Si Si O O O O O O Si Si O O O O O Si Si O O O O Si O Si O Si O Hf Hf O Hf Hf Hf O O Hf Hf O O Hf Hf O Hf O O O O O O O Hf O Hf Hf O O O Hf O O O O O O Hf O O Hf O O O Hf O O O Hf O O O Hf O Hf O O O O O O O Hf Hf O Hf Hf O O O O Ho O Ho O O Ho O Ho Ho O Ho O Ho O O Ho O O O O", "tags": "00010101010100010110011010101001110000010110100111100011001011001011111012222121222122121121212221111221221122111111122222211221112121211221211111111111111111111111", "positions_angstrom": [[4.192, 7.309, 6.172], [10.113, 2.678, 6.848], [5.676, 0.878, 5.05], [9.477, 3.728, 11.589], [7.445, 2.252, 6.556], [8.678, 6.23, 12.16], [2.158, 2.069, 6.327], [4.928, 8.326, 12.076], [2.629, 6.923, 5.945], [7.935, 2.942, 15.138], [1.363, 6.406, 8.273], [2.369, 5.805, 10.602], [7.486, 5.762, 8.507], [6.693, 7.176, 8.394], [5.198, 10.013, 5.87], [8.309, 0.288, 9.725], [8.448, 8.192, 6.306], [7.731, 5.144, 9.974], [10.279, 5.707, 10.176], [10.499, 6.681, 5.905], [5.989, 3.708, 5.183], [3.773, 3.444, 9.839], [0.783, 8.091, 10.311], [3.377, 1.341, 7.123], [1.41, 10.191, 11.808], [1.363, 6.176, 6.645], [5.646, 0.573, 11.6], [5.959, 2.256, 5.933], [3.328, 8.253, 12.17], [1.162, 3.162, 7.009], [6.44, 9.789, 6.891], [3.852, 3.796, 16.089], [1.083, 6.545, 9.837], [9.528, 10.282, 10.741], [8.837, 1.728, 7.153], [5.156, 6.067, 5.813], [8.263, 9.516, 8.709], [6.666, 4.734, 7.553], [5.213, 7.354, 9.01], [9.824, 6.883, 13.09], [4.788, 8.552, 5.266], [5.776, 1.842, 12.515], [4.754, 5.833, 9.464], [4.737, 2.256, 7.033], [5.766, 9.674, 12.444], [1.644, 3.34, 8.564], [6.424, 5.077, 5.959], [2.59, 0.803, 11.922], [6.867, 0.52, 10.463], [7.817, 1.309, 15.472], [8.13, 3.739, 16.576], [8.926, 6.031, 7.823], [8.643, 1.626, 8.761], [3.774, 10.405, 6.539], [3.856, 4.946, 10.455], [2.672, 4.732, 15.51], [4.245, 7.67, 7.77], [7.83, 5.786, 5.458], [5.284, 8.143, 10.429], [1.404, 4.589, 6.322], [9.333, 7.014, 14.649], [0.199, 9.263, 11.302], [8.938, 6.659, 6.313], [8.978, 0.225, 6.541], [6.603, 3.549, 14.52], [2.813, 1.052, 8.62], [4.014, 0.517, 11.143], [2.55, 2.419, 9.541], [1.901, 2.063, 11.007], [9.008, 5.12, 10.984], [5.325, 7.319, 13.347], [8.029, 9.513, 7.099], [1.185, 4.674, 16.166], [9.582, 1.585, 23.523], [4.334, 9.419, 22.422], [0.836, 7.98, 23.946], [6.083, 1.584, 23.523], [0.873, 3.196, 18.659], [9.582, 6.835, 23.522], [4.336, 9.694, 20.276], [2.584, 8.302, 22.129], [7.832, 9.422, 22.425], [2.584, 6.832, 23.519], [0.672, 7.019, 19.776], [0.83, 5.539, 23.888], [0.833, 4.168, 22.42], [9.581, 5.831, 19.902], [7.828, 5.541, 23.895], [2.6, 0.667, 19.823], [0.982, 9.31, 16.361], [7.834, 2.734, 23.949], [7.881, 6.96, 19.746], [6.084, 3.054, 22.134], [7.807, 9.658, 20.22], [7.834, 7.983, 23.95], [4.332, 7.98, 23.948], [7.832, 4.171, 22.423], [4.364, 7.005, 20.01], [7.746, 8.485, 18.422], [6.093, 0.653, 19.871], [7.818, 1.731, 20.055], [2.583, 3.052, 22.128], [4.331, 2.731, 23.948], [6.308, 0.387, 16.441], [7.828, 0.292, 23.898], [9.571, 0.332, 21.938], [6.19, 4.463, 18.329], [2.591, 7.335, 18.245], [0.836, 2.73, 23.947], [2.579, 0.328, 21.937], [2.589, 5.888, 19.814], [5.954, 7.242, 17.988], [2.327, 1.844, 17.934], [4.302, 8.466, 18.572], [0.888, 1.776, 20.123], [4.374, 9.038, 16.408], [9.647, 2.057, 18.309], [0.834, 9.418, 22.421], [9.582, 8.306, 22.134], [6.078, 0.331, 21.938], [0.83, 0.289, 23.89], [4.333, 4.169, 22.421], [2.58, 5.577, 21.936], [2.488, 4.485, 18.451], [2.667, 9.837, 18.301], [6.083, 6.832, 23.522], [6.077, 5.58, 21.936], [6.026, 5.795, 19.778], [0.818, 9.716, 20.129], [9.712, 4.618, 18.318], [4.334, 0.289, 23.893], [9.518, 7.397, 17.424], [6.084, 8.305, 22.134], [4.348, 1.705, 19.815], [9.571, 5.581, 21.937], [7.884, 3.226, 18.552], [9.574, 0.604, 19.787], [9.583, 3.056, 22.134], [2.583, 1.582, 23.52], [0.889, 8.558, 18.36], [4.333, 5.538, 23.892], [9.448, 9.75, 18.224], [4.354, 4.521, 20.266], [7.88, 4.442, 20.276], [4.619, 2.888, 13.929], [0.631, 5.906, 13.084], [2.94, 6.318, 12.979], [6.068, 9.831, 18.328], [4.705, 1.144, 15.641], [9.467, 8.928, 15.718], [7.346, 9.016, 16.268], [0.493, 3.518, 13.027], [5.295, 7.33, 15.523], [4.263, 4.859, 12.001], [4.327, 3.265, 18.183], [3.348, 6.236, 15.258], [9.662, 5.302, 16.161], [2.493, 4.159, 13.96], [2.693, 1.336, 13.444], [2.795, 0.15, 16.213], [6.362, 1.811, 17.947], [10.128, 8.458, 12.651], [0.79, 4.468, 20.334], [9.404, 3.398, 14.493]]}, "structure_after_r2SCAN": {"cell_angstrom": [10.5, 10.5, 29.0], "elements": "Si O O O O O O Si O Si O O Si O Si Si O O O O O O O Si O Si Si Si O Si O O Si O Si O O O Si Si O O O O O O Si Si O O O O O O Si Si O O O O O Si Si O O O O Si O Si O Si O Hf Hf O Hf Hf Hf O O Hf Hf O O Hf Hf O Hf O O O O O O O Hf O Hf Hf O O O Hf O O O O O O Hf O O Hf O O O Hf O O O Hf O O O Hf O Hf O O O O O O O Hf Hf O Hf Hf O O O O Ho O Ho O O Ho O Ho Ho O Ho O Ho O O Ho O O O O", "tags": "00010101010100010110011010101001110000010110100111100011001011001011111012222121222122121121212221111221221122111111122222211221112121211221211111111111111111111111", "positions_angstrom": [[4.192, 7.309, 6.172], [10.113, 2.678, 6.848], [5.676, 0.878, 5.05], [9.37, 3.716, 11.608], [7.445, 2.252, 6.556], [8.781, 6.4, 11.92], [2.158, 2.069, 6.327], [4.959, 8.426, 12.052], [2.629, 6.923, 5.945], [8.256, 3.575, 14.697], [1.363, 6.406, 8.273], [2.401, 5.765, 10.572], [7.486, 5.762, 8.507], [6.693, 7.176, 8.394], [5.198, 10.013, 5.87], [8.308, 0.298, 9.698], [8.448, 8.192, 6.306], [7.701, 5.126, 9.958], [10.359, 5.455, 10.111], [10.499, 6.681, 5.905], [5.989, 3.708, 5.183], [3.821, 3.436, 9.79], [0.675, 7.966, 10.282], [3.377, 1.341, 7.123], [1.518, 10.196, 11.368], [1.363, 6.176, 6.645], [5.694, 0.655, 11.55], [5.959, 2.256, 5.933], [3.352, 8.456, 12.154], [1.162, 3.162, 7.009], [6.44, 9.789, 6.891], [4.359, 4.45, 15.693], [1.061, 6.445, 9.82], [9.532, 10.294, 10.687], [8.837, 1.728, 7.153], [5.156, 6.067, 5.813], [8.263, 9.516, 8.709], [6.666, 4.734, 7.553], [5.213, 7.354, 9.01], [9.895, 7.013, 12.896], [4.788, 8.552, 5.266], [5.874, 1.977, 12.371], [4.768, 5.826, 9.395], [4.737, 2.256, 7.033], [5.799, 9.768, 12.42], [1.644, 3.34, 8.564], [6.424, 5.077, 5.959], [2.638, 0.764, 11.821], [6.874, 0.53, 10.405], [8.107, 1.973, 14.953], [8.374, 4.369, 16.134], [8.926, 6.031, 7.823], [8.643, 1.626, 8.761], [3.774, 10.405, 6.539], [3.906, 4.936, 10.389], [2.85, 4.906, 15.291], [4.245, 7.67, 7.77], [7.83, 5.786, 5.458], [5.268, 8.157, 10.416], [1.404, 4.589, 6.322], [9.39, 7.19, 14.414], [0.234, 9.29, 11.15], [8.938, 6.659, 6.313], [8.978, 0.225, 6.541], [6.998, 4.191, 13.944], [2.813, 1.052, 8.62], [4.084, 0.613, 11.064], [2.578, 2.43, 9.523], [1.97, 2.147, 11.032], [8.993, 5.092, 10.932], [5.291, 7.332, 13.25], [8.029, 9.513, 7.099], [1.455, 4.544, 16.046], [10.005, 2.237, 23.038], [4.758, 10.07, 21.936], [1.259, 8.631, 23.461], [6.506, 2.235, 23.038], [1.315, 3.809, 18.17], [10.005, 7.486, 23.036], [4.74, 10.314, 19.785], [3.007, 8.954, 21.644], [8.255, 10.073, 21.94], [3.007, 7.483, 23.034], [1.102, 7.643, 19.302], [1.253, 6.191, 23.403], [1.256, 4.82, 21.935], [9.99, 6.481, 19.423], [8.251, 6.193, 23.41], [3.014, 1.271, 19.312], [1.349, 9.705, 15.855], [8.257, 3.385, 23.464], [8.284, 7.584, 19.241], [6.507, 3.706, 21.648], [8.185, 10.282, 19.721], [8.258, 8.635, 23.464], [4.756, 8.632, 23.462], [8.255, 4.823, 21.938], [4.783, 7.642, 19.567], [8.209, 9.132, 17.94], [6.512, 1.232, 19.382], [8.232, 2.346, 19.597], [3.006, 3.703, 21.643], [4.754, 3.382, 23.462], [6.746, 0.99, 15.983], [8.252, 0.944, 23.412], [9.994, 0.984, 21.453], [6.581, 5.045, 17.897], [3.037, 7.904, 17.755], [1.259, 3.382, 23.462], [3.002, 0.979, 21.452], [3.007, 6.516, 19.345], [6.3, 7.763, 17.488], [2.83, 2.523, 17.627], [4.707, 9.068, 18.11], [1.287, 2.378, 19.664], [4.656, 9.275, 15.856], [10.058, 2.665, 17.829], [1.257, 10.07, 21.936], [10.005, 8.958, 21.648], [6.502, 0.983, 21.452], [1.253, 0.941, 23.405], [4.756, 4.821, 21.935], [3.003, 6.229, 21.451], [2.957, 5.155, 17.952], [3.082, 10.439, 17.742], [6.507, 7.484, 23.037], [6.5, 6.232, 21.45], [6.446, 6.424, 19.296], [1.309, 10.337, 19.671], [10.041, 5.189, 17.91], [4.757, 0.941, 23.408], [9.96, 7.926, 16.999], [6.507, 8.956, 21.649], [4.803, 2.311, 19.428], [9.994, 6.233, 21.451], [8.284, 3.829, 18.14], [10.03, 1.246, 19.323], [10.006, 3.708, 21.648], [3.006, 2.234, 23.035], [1.308, 9.16, 17.892], [4.756, 6.19, 23.407], [9.951, 10.304, 17.868], [4.763, 5.145, 19.793], [8.281, 5.085, 19.82], [5.068, 3.42, 13.629], [0.726, 6.066, 12.867], [2.975, 6.474, 12.8], [6.425, 10.386, 17.813], [5.059, 1.627, 15.214], [9.894, 9.202, 15.187], [7.994, 9.791, 15.913], [0.699, 3.717, 12.69], [5.141, 7.279, 15.426], [4.376, 4.933, 11.914], [4.735, 3.838, 17.861], [3.048, 6.526, 15.006], [10.082, 5.659, 15.824], [2.653, 4.254, 13.779], [2.631, 1.064, 13.39], [3.223, 0.361, 15.47], [6.773, 2.383, 17.489], [10.256, 8.619, 12.595], [1.228, 5.11, 19.834], [9.793, 3.945, 14.222]]}, "notes_on_the_results": {"known_limit": "Where our DFT code holds a lanthanide's 4f shell in the core, it uses pslibrary's PAW files with an added f projector. That projector was set by agreement with VASP, so a repeat in VASP isn't wholly independent. "}, "run_times": ["melt and quench of 2 cells with the learned potential PET-MAD, 64 runs (164 atoms): 2,412 to 5,199 s each on 4 vCPUs (AMD EPYC, Intel Xeon).", "r²SCAN relaxation in our DFT code, 128 runs (164 atoms): 117 to 1,041 s each on 16 vCPUs (AMD EPYC, Intel Xeon).", "HSE06 single point in our DFT code, 4 runs (164 atoms): 493 to 879 s each on 16 vCPUs (AMD EPYC, Intel Xeon)."]}